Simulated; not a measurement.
{"formula": "Na2UO2(P2O7)", "space_group": "Pna2_1", "property": "point defect", "of": {"defect": "C on O's site", "site": ["O", "4a", 0.0437, 0.5314, 0.7764]}, "method": {"name": "r²SCAN supercell at one k-point, searched from several starting structures in PBEsol, corrected for its size, and set against HSE06's band edges", "program": "VASP 6.6.1, with our DFT code for the band edges and the permittivity, and pydefect 0.10.1 for the correction", "known_error": "Twenty-four acceptors' levels were 0.26 eV from measured ones on average, and mostly too deep; formation energies were 0.5 eV off for Schottky and Frenkel pairs, nearly all in halides, and a like calculation of neutral oxygen vacancies was 0.8 eV off."}, "notes": ["The band edges are HSE06's, by our DFT code, 4.3 eV apart. Aligned by the mean electrostatic potential, HSE06's valence-band top lies 0.75 eV below r²SCAN's, and its conduction-band bottom 0.94 eV above r²SCAN's, whose gap is 2.62 eV with the supercell's settings. These values leave out spin–orbit coupling, which narrows the ground state's gap by 0.26 eV. Unless it is said below, a deep level stays put while those edges move, so its depth changes by that edge's shift.", "The remaining notes are on the crystal's structure and ground state.", "Where empty 5f levels set the gap, that in r²SCAN can be far narrower than a hybrid functional's, and we haven't tested it against measurement.", "With spin–orbit coupling a gap in r²SCAN is usually too narrow, so it needn't be nearer the real one than the gap without."], "caution": "Some of these results are doubtful; see the notes after them.", "structure": {"cell": {"a": 13.317, "b": 8.089, "c": 6.976}, "sites": [["Na", "4a", 0.0327, 0.017, 0], ["Na", "4a", 0.1643, 0.265, 0.2672], ["U", "4a", 0.2001, 0.7507, 0.2601], ["P", "4a", 0.0767, 0.3421, 0.7604], ["P", "4a", 0.0972, 0.7113, 0.7601], ["O", "4a", 0.0109, 0.8308, 0.7567], ["O", "4a", 0.0214, 0.7533, 0.2515], ["O", "4a", 0.0437, 0.5314, 0.7764], ["O", "4a", 0.14, 0.2915, 0.9337], ["O", "4a", 0.1447, 0.3164, 0.5882], ["O", "4a", 0.1762, 0.9697, 0.264], ["O", "4a", 0.1613, 0.7121, 0.5798], ["O", "4a", 0.1639, 0.7334, 0.9357], ["O", "4a", 0.2247, 0.5343, 0.2505]], "relaxed_in": "r²SCAN", "starting_structure": "a measured one from the Crystallography Open Database"}, "values": {"stable_charges": null, "transition_levels": null, "formation_energy_with_fermi_level_at_valence_band_top_eV": null, "formation_energy_with_fermi_level_in_mid_gap_eV": null}, "ground_state": {"method": "r²SCAN", "program": "our DFT code", "energy_above_hull_meV_per_atom": 0, "magnetic_order": "none"}, "notes_on_the_results": {"notes": ["Charges from +4 to −2 were calculated, in a supercell of 112 atoms whose images lie 10.7 Å apart. There, at one mean-value k-point, away from Γ, VASP relaxed 28 defect structures with PBEsol, and then, with r²SCAN, the best at each charge that the defect held. A relaxation stops, often at its first step in the second functional, once it is predicted to gain under 4 meV more in the first or 8 meV in the second, and that gain is counted. One that runs out of steps may have up to 50 meV left. The size correction (after Kumagai and Oba) uses a static permittivity of 6.5 to 11.9 by axis. Of three sites it is on the one that is lowest at a charge of −2, by 1.19 and 2.30 eV in PBEsol. Its other charges were started only there, and on another site its levels may differ. Of the nine sites that O has, only three were calculated.", "The defect's levels aren't settled, since at a charge of +2 a run didn't finish or didn't settle.", "The study goes on without counting those runs of the defect, so none of the numbers below is settled. As the Fermi level rises through the gap, the defect's charge goes from +4 to +3, then +2, then 0, then −1, then −2. (+4/+3) lies 1.30 eV above the valence-band top and 3.00 eV below the conduction-band bottom. (+3/+2) lies 2.06 eV above the valence-band top and 2.24 eV below the conduction-band bottom. (+2/0) lies 2.12 eV above the valence-band top and 2.19 eV below the conduction-band bottom. It takes more than one electron at once (negative U), and there the charge +1 lies 1.04 eV higher. (0/−1) lies 3.36 eV above the valence-band top and 0.95 eV below the conduction-band bottom. (−1/−2) lies 4.10 eV above the valence-band top and 0.21 eV below the conduction-band bottom.", "At a charge of −2, it has 2 P at 1.66 Å, where O had 2 P at 1.60 to 1.62 Å. At a charge of −1, with one unpaired electron and 66% of the atoms' spin on one C, it has 2 P at 1.71 Å, where O had 2 P at 1.60 to 1.62 Å. At a charge of 0, with two unpaired electrons and 71% of the atoms' spin on one C, it has 2 P at 1.74 Å, where O had 2 P at 1.60 to 1.62 Å. At a charge of +2, it has 1 O at 1.22 Å, where O had 2 P at 1.60 to 1.62 Å (of which 2 P are now 1.85 Å away), and one O atom has moved 1.9 Å towards the defect's site. At a charge of +3, with one unpaired electron and 88% of the atoms' spin on two U, it has 2 O at 1.20 to 1.41 Å, where O had 2 P at 1.60 to 1.62 Å (of which 2 P are now 1.83 to 2.56 Å away), and lies 1.0 Å off the site, and one O atom has moved 2.8 Å off its site.", "Formation energy, not settled: 4.74 eV with the Fermi level in mid-gap (−2.87 eV at the valence-band top and 3.58 eV at the conduction-band bottom), under the conditions of growth that favour the defect most, with chemical potentials, counted from the elements at 0 K, of 0.00 eV for C and −2.16 eV for O, in equilibrium with elemental C, solid Na₄P₂O₇ from the Materials Project and solid UO(PO₄) (structure by analogy). Where the energy is below zero, the defect would form until it had moved the Fermi level.", "At a charge of +3 the defect can capture an electron from the conduction-band bottom, which frees 2.24 eV. Its luminescence isn't settled, since with the atoms held the charge of +2 didn't stay on the defect, so these numbers are only for information. The atoms then move, by 14.7 amu^½ Å in mass-weighted distance, and give 1.07 eV to phonons, so the emission peaks at 1.17 eV. Of that relaxation, 0.29 eV is the correction for the cell's size, mostly for the ions' polarisation beyond it. The motion and its forces are only those within the cell. By the forces that set off that motion, the phonons' mean energy is 28 meV, and so the Huang–Rhys factor is 38. That makes the band 0.41 eV wide at half its height in the cold, and 0.58 eV at 300 K. The two states' parabolas cross 0.32 eV up, which is the classical barrier to capture without light. Any error in HSE06's gap passes into these energies.", "At a charge of +2 at least one starting structure didn't settle, or rearranged the whole cell, and is left out. Much of the conduction-band bottom lies on U, whose 5f levels r²SCAN misplaces, so the defect's levels are less sure than usual. That near the conduction-band bottom, and at so high a charge, (−1/−2) may not lie in the gap at all, given the error of the correction for the cell's size.", "No charge more positive than +4 was calculated, though it may reach one, so a level may be missing, and the formation energy too high. Each charge's spin was chosen at a k-point that splits degenerate levels, and in PBEsol unless another came close there, so a higher one may be the true one. Only the nearest neighbours are listed, so longer bonds may be left out.", "The remaining notes are on the crystal's structure and ground state.", "The ground state's band edges weren't searched for again with spin–orbit coupling, so its gap with that may be too wide."]}, "run_times": {"this_property": ["Our DFT code, r²SCAN single point (56 atoms, 18 k-points): 14 s on 16 vCPUs (AMD EPYC).", "Our DFT code, HSE06 single point (56 atoms, 18 k-points): 4.5 min on 32 vCPUs (AMD EPYC).", "Our DFT code, r²SCAN single point with band energies (56 atoms, 32 k-points, bands at 4 k-points): 23 s on 16 vCPUs (AMD EPYC).", "Our DFT code, r²SCAN DFPT Γ-point phonons, permittivity and Born charges with their ground state (56 atoms, 24 k-points, 96-point k-mesh for the field's response in a reduced basis): 2.3 h on 16 vCPUs (AMD EPYC).", "pydefect, finite-size charge corrections, 30 runs: 2 to 4 s each on 4 vCPUs, summing to 82 s.", "Its runs, timed or not, include those on the perfect crystal, and any on an element, but not those behind its hull of competing phases."]}}